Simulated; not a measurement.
{"formula": "Tl2(SH)Cl", "space_group": "P2_1/m", "property": "refractive index and optical absorption", "method": {"name": "r²SCAN+rVV10 by independent particles, moved to HSE06's gap, without excitons, local fields, phonons or spin–orbit coupling", "program": "dft", "known_error": "In our tests on 54 crystals with direct gaps over 1.2 eV, it missed the refractive index measured below the gap by 3% on average, while Abbe numbers were about a quarter too high, and absorption near the edge was often only half the measured."}, "notes": ["If p, d or f levels of Tl form a band edge, spin–orbit coupling mixes them, which can shrink the spread between polarisations.", "The onsets share the error of HSE06's gap. In our tests on ten halides of Tl or Pb, HSE06 without spin–orbit coupling missed the measured gap by 0.3 eV on average, either way.", "In our tests on five halides of Tl or Pb, HSE06's gap with the coupling was 0.4 to 1.0 eV narrower than the measured one.", "Coordinates of k are in the reciprocal axes of the conventional cell.", "The remaining notes are on the crystal's structure and ground state.", "Without spin–orbit coupling, the gap in r²SCAN+rVV10 of a halide of Tl or Pb is typically about 10% too narrow.", "With spin–orbit coupling a gap in r²SCAN+rVV10 is usually too narrow, so it needn't be nearer the real one than the gap without."], "caution": "Some of these results are doubtful; see the notes after them.", "values": {"refractive_index_at_long_wavelengths": 2.41, "electronic_permittivity": 5.79, "refractive_index_at_589_nm": 2.62, "refractive_index_at_589_nm_by_polarisation": {"at 25° from c": 2.46, "at 47° from a": 2.62, "along b": 2.78}, "birefringence_at_long_wavelengths": 0.199, "birefringence_at_589_nm": 0.32, "abbe_number": null, "onset_of_direct_absorption_at_1_per_μm_eV": 2.47, "onset_above_band_gap_eV": 0.04, "onset_of_direct_absorption_at_10_per_μm_eV": 3.13, "direct_absorption_at_589_nm_per_μm": 0, "efficiency_of_an_ideal_solar_cell_0.5_μm_thick_by_direct_absorption_percent": 12.7}, "structure": {"cell": {"a": 6.624, "b": 4.629, "c": 8.674, "beta": 111.68}, "sites": [["Tl", "2e", 0.1593, 0.25, -0.0452], ["Tl", "2e", 0.6764, 0.25, 0.4131], ["H", "2e", 0.6556, 0.25, 0.7365], ["S", "2e", 0.5517, 0.25, 0.8441], ["Cl", "2e", 0.0603, 0.25, 0.3222]], "relaxed_in": "r²SCAN+rVV10", "starting_structure": "a calculated one from the Alexandria database"}, "ground_state": {"method": "r²SCAN+rVV10", "program": "dft", "energy_above_hull_meV_per_atom": 22, "magnetic_order": "none"}, "notes_on_the_results": {"notes": ["Every transition is moved up by 0.36 eV, which makes the least direct gap 2.43 eV, as in HSE06. That is also its band gap.", "The transition across r²SCAN+rVV10's least direct gap, at a point near k = (0.49, 0.41, −0.5), is allowed: its Kane energy 2|p|²/m is 1.86 eV, as a mean over polarisations.", "Some polarisation reaches 1 per μm at 2.43 eV, and at 2.80 eV all of them do, a spread of 0.37 eV. The first polarisation lies along b and the last at 21° from c, 90° apart.", "Up to 9 eV, the mean ε₂, smoothed by 0.1 eV, has a peak of 9.2 at 5.2 eV.", "The mean index rises by 0.2729 from 656 to 486 nm, for an Abbe number of 6.0, which doesn't count, since the crystal absorbs at or near those wavelengths.", "Sunlight (AM1.5G) offers 7.1 mA/cm² above the band gap of 2.43 eV, of which a film 500 nm thick on a mirror, with no reflection at its front, absorbs 6.5. With only the radiative loss of a perfect absorber with that gap, a film's efficiency would be 12.7%.", "Spin–orbit coupling, which is left out, narrows the least direct gap by 0.19 eV, and may move the onsets by as much.", "The remaining notes are on the crystal's structure and ground state.", "The crystal's relaxation moved far from the starting structure."]}, "run_times": {"this_property": ["HSE06 single point with band energies (10 atoms, 50 k-points, bands at 10 k-points): 11 s on 16 vCPUs (AMD EPYC).", "r²SCAN+rVV10 single point with independent-particle optics (10 atoms, 72 k-points, 36-point k-mesh for the optics, 86 bands, k·p interpolation between the k-points): 42 s on 4 vCPUs (Intel Xeon).", "r²SCAN+rVV10 single point with independent-particle optics (10 atoms, 72 k-points, 1 k-point for the optics, 18 empty bands): 25 s on 4 vCPUs (Intel Xeon).", "Together these used 7.4 vCPU-minutes."]}}